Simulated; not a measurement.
{"formula": "PdIrTe3", "space_group": "Cmc2_1", "property": "plasma frequency and Fermi velocity", "method": {"name": "r²SCAN", "program": "The DFT code and BoltzTraP2 26.3.1", "known_error": "In our tests on 28 metals, its plasma frequencies missed the measured ones by 13% in the median and were mostly too high, most of all in the magnets Fe and FeSn, at 1.7 and 2.6 times the measured."}, "notes": ["BoltzTraP2 interpolated the bands from 1080 irreducible k-points. The sums over the Fermi surface are at 300 K, without spin–orbit coupling. The plasma frequency is Drude's, unscreened. All electrons are taken to have one mean free path λ, which isn't calculated. Correlations that make electrons heavier are left out."], "values": {"plasma_frequency_eV": 3.08, "rms_fermi_velocity_1e5_m_per_s": 3.55, "resistivity_times_mean_free_path_1e-16_ohm_m2": 20.4, "lowest_plasma_frequency_eV": 2.79, "highest_plasma_frequency_eV": 3.53, "resistivity_times_mean_free_path_along_best_axis_1e-16_ohm_m2": 17.0, "resistivity_times_mean_free_path_along_worst_axis_1e-16_ohm_m2": 23.3}, "structure": {"cell": {"a": 4.052, "b": 21.007, "c": 5.511}, "sites": [["Pd", "4a", 0, 0.0184, 0], ["Ir", "4a", 0, 0.3249, 0.0086], ["Te", "4a", 0, 0.1294, 0.2441], ["Te", "4a", 0, 0.2119, 0.7956], ["Te", "4a", 0, 0.444, 0.1996]], "relaxed_in": "r²SCAN", "starting_structure": "a calculated one from the Alexandria database"}, "ground_state": {"method": "r²SCAN", "program": "dft", "energy_above_hull_meV_per_atom": 42, "magnetic_order": "none"}, "notes_on_the_results": {"notes": ["The plasma frequency is 3.53 eV along c, 2.87 along a and 2.79 along b, with a root mean square of 3.08. On their own k-mesh, these sums have 0.68 states per eV and atom at the Fermi level.", "The resistivity times λ is 17.0 × 10⁻¹⁶ Ω m² along c, 22.2 along b and 23.3 along a, with a harmonic mean of 20.4."]}, "run_times": {"this_property": ["r²SCAN single point with band energies, 7 runs (10 atoms, 200 k-points): from 14 s (bands at 68 k-points) to 80 s (bands at 1,080 k-points) on 16 vCPUs (AMD EPYC), summing to 4.5 min.", "BoltzTraP2, band interpolation and Boltzmann transport, 4 runs (10 atoms, 6 bands): from 3 s (68 irreducible k-points) to 8 s (1,080 irreducible k-points) on 4 vCPUs (AMD EPYC), summing to 19 s.", "Together these used 73 vCPU-minutes."]}}